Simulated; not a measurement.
{"formula": "V6Fe7", "space_group": "R-3m", "property": "Bader charges", "method": {"name": "r²SCAN, with Bader's analysis of the density", "program": "our DFT code", "known_error": "In our tests on over 100 crystals, our DFT code's and VASP's mean charges of an element differed by 0.01 e in the median, and by about 0.3 e at most, in perchlorates, where our DFT code's match a calculation with all the electrons."}, "notes": ["Sites are numbered by element in the order of the structure's list, and are given only where an element's atoms differ by 0.05 e or more.", "A Bader charge is not an oxidation state: in a salt it's usually smaller, and in an alloy it also counts how the atoms share the space.", "Our own script averages the atoms' charges, and gives any maximum of the density on a bond between two like atoms of a non-metal or metalloid to those atoms.", "Electrons between the atoms, as in an electride, count as an atom's unless the density has a maximum there.", "The remaining notes are on the crystal's structure and ground state.", "r²SCAN puts the magnetic metals Cr, Fe and Co too low in energy beside many of their compounds, so one that has been made can seem unstable, most of all where that element is among its competing phases.", "r²SCAN can give a metal moments that are too large, or that the real one lacks, and can choose the wrong order.", "r²SCAN's large moments on V made several metals' volumes over 5% too large in our tests."], "structure": {"cell": {"a": 4.694, "c": 25.188}, "sites": [["V", "6c", 0, 0, 0.1675], ["V", "6c", 0, 0, 0.3516], ["V", "6c", 0, 0, 0.4557], ["Fe", "3a", 0, 0, 0], ["Fe", "18h", 0.1661, 0.8339, 0.7439]], "relaxed_in": "r²SCAN", "starting_structure": "a calculated one, made by putting other elements into a structure from the Materials Project or the Crystallography Open Database and relaxing it with the learned potential PET-OMat"}, "values": {"mean_charges_e": {"V": 0.71, "Fe": -0.61}, "charges_of_unlike_sites_e": {"V1": 0.67, "V2": 0.93, "V3": 0.53, "Fe1": -0.47, "Fe2": -0.63}, "mean_basin_volumes_Å3": {"V": 11.4, "Fe": 13.1}}, "ground_state": {"method": "r²SCAN", "program": "our DFT code", "energy_above_hull_meV_per_atom": 126, "magnetic_order": "ferrimagnetic"}, "run_times": {"this_property": ["Our DFT code, r²SCAN single point with Bader charges (13 atoms, 578 k-points, spin-polarised): 42 s on 16 vCPUs (AMD EPYC)."]}}